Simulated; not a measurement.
{"formula": "Ge2S3", "space_group": "Pnma", "property": "point defect", "of": {"defect": "Se on S's site", "site": ["S", "4c", 0.2664, 0.25, 0.709]}, "method": {"name": "r²SCAN+rVV10 supercell at one k-point, searched from several starting structures in PBEsol, corrected for its size, and set against HSE06's band edges", "program": "VASP 6.6.1, with our DFT code for the band edges and the permittivity, and pydefect 0.10.1 for the correction"}, "notes": ["Charges from +2 to −2 were calculated, in a supercell of 80 atoms whose images lie 11.2 Å apart. There, at one mean-value k-point, away from Γ, VASP relaxed 17 defect structures with PBEsol, and then, with r²SCAN+rVV10, the best at each charge that the defect held. A relaxation stops, often at its first step in the second functional, once it is predicted to gain under 4 meV more in the first or 8 meV in the second, and that gain is counted. One that runs out of steps may have up to 50 meV left. The size correction (after Kumagai and Oba) uses a static permittivity of 13 to 21 by axis. Of three sites it is on the one that is lowest at a charge of 0, by 0.01 and 0.04 eV in PBEsol. Its other charges were started only there, and on another site its levels may differ.", "An electron that might trap itself beside it wasn't sought. Only the nearest neighbours are listed, so longer bonds may be left out."], "caution": "Some of these results are doubtful; see the notes after them.", "values": {"host_band_gap_eV": 0.99, "stable_charges": [0], "transition_levels": [], "formation_energy_with_fermi_level_at_valence_band_top_eV": {"0": 0.09}, "formation_energy_with_fermi_level_in_mid_gap_eV": 0.09, "growth_for_these_energies": {"favours_the_defect": "most", "chemical_potentials_from_elements_at_0_K_eV": {"Se": -0.48, "S": -0.6}, "in_equilibrium_with": ["the phases into which the crystal would decompose, in its place", "elemental Ge", "solid GeS₂ from the Materials Project", "solid GeSe from Alexandria"]}}, "structure": {"cell": {"a": 8.741, "b": 3.472, "c": 13.639}, "sites": [["Ge", "4c", 0.0546, 0.25, 0.1631], ["Ge", "4c", 0.1523, 0.25, 0.5518], ["S", "4c", 0.025, 0.25, 0.3962], ["S", "4c", 0.1759, 0.25, -0.0011], ["S", "4c", 0.2664, 0.25, 0.709]], "relaxed_in": "r²SCAN+rVV10", "starting_structure": "a guess, made by putting other elements into another crystal's structure, and relaxing or resizing it with learned potentials"}, "ground_state": {"method": "r²SCAN+rVV10", "program": "our DFT code", "energy_above_hull_meV_per_atom": 83, "magnetic_order": "none"}, "notes_on_the_results": {"notes": ["Aligned by the mean electrostatic potential, HSE06's valence-band top lies 0.24 eV below r²SCAN+rVV10's, and its conduction-band bottom 0.23 eV above r²SCAN+rVV10's, whose gap is 0.52 eV with the supercell's settings. Unless it is said below, a deep level stays put while those edges move, so its depth changes by that edge's shift.", "The defect is neutral at every Fermi level, with no level in the gap.", "At a charge of 0, it has 3 Ge at 2.50 to 2.54 Å, where S had 3 Ge at 2.37 to 2.42 Å.", "These energies put the crystal 83 meV per atom above its competing phases of other formulas, so it is taken as level with them, which narrows the chemical potentials' range or fixes them.", "No growth is in equilibrium with so unstable a crystal. Its own atoms' chemical potentials are on average 0.08 eV higher than those that are used, and one element's may be many times that, which would shift the formation energies, but not the levels.", "The remaining notes are on the crystal's structure and ground state.", "At its size, the gap in r²SCAN+rVV10 is typically 20 to 40% too narrow, by our tests, and can be under half the real one."], "on_the_method": {"known_error": "This sort of defect wasn't checked systematically, but donors' levels deeper than 0.1 eV were 0.4 eV from measured ones on average, and anion vacancies' 0.6 eV; formation energies were 0.5 eV off for Schottky and Frenkel pairs, nearly all in halides, and a like calculation of neutral oxygen vacancies was 0.8 eV off."}}, "run_times": {"this_property": ["Our DFT code, r²SCAN single point, 2 runs (20 atoms): 10 s (20 k-points) and 21 s (96 k-points) on 4 vCPUs.", "Our DFT code, r²SCAN single point with band energies, 2 runs (20 atoms, 60 k-points): 8 s (bands at 26 k-points) and 14 s (bands at 85 k-points) on 16 vCPUs (AMD EPYC).", "Our DFT code, r²SCAN single point with band energies (20 atoms, 60 k-points, bands at 7 k-points): 15 s on 4 vCPUs (AMD EPYC).", "Our DFT code, HSE06 single point with band energies (20 atoms, 32 k-points, bands at 5 k-points): 3.5 min on 32 vCPUs (AMD EPYC).", "Our DFT code, r²SCAN single point with band energies (20 atoms, 72 k-points, bands at 4 k-points): 23 s on 4 vCPUs (Intel Xeon).", "Our DFT code, r²SCAN DFPT Γ-point phonons, permittivity and Born charges with their ground state (20 atoms, 96 k-points, further k-points of its own for the field's response): 1.8 min on 16 vCPUs (AMD EPYC).", "pydefect, finite-size charge corrections, 12 runs: 2 to 3 s each on 4 vCPUs (AMD EPYC), summing to 26 s.", "Its runs, timed or not, include those on the perfect crystal, and any on an element, but not those behind its hull of competing phases."]}}